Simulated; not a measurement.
{"formula": "MgZnGe", "space_group": "Pnma", "property": "orbital make-up of the electronic states", "method": {"name": "r²SCAN, with Löwdin's projections of the states", "program": "our DFT code", "known_error": "In our tests on 61 crystals, our DFT code and VASP agreed within 0.05 eV on a centre and 1 point on a share nine times in ten, but another choice of orbitals often changes a share by 10 to 60% of itself, and typically moves a centre by 0.1 eV, or by 0.3 for an early metal's d and 0.7 for a metal's p."}, "notes": ["Our DFT code projects the states on free atoms' orbitals, made orthogonal by Löwdin's method, and our own script averages over energy, so counts and shares are approximate.", "A shell's centre is the mean energy of the middle 80% of its filled states, over all its element's atoms, and its marks are the means around their 10% and 90% points. Its count includes its share of the bonds, so a formally empty shell has one too.", "In our tests against measurement (in arXiv:1505.05245 and arXiv:2007.11150), r²SCAN put the d states of Zn and Cd 1.6 to 3.2 eV too high.", "Energies are from the Fermi level, and states are counted down to −17 eV. A shell may have gaps between its marks, so its centre is a mean and needn't be a level. Weight in a distant band can pull a mark far out, and the centre too.", "Densities of states are of both spins, and are converged to about 5%, except beside narrow peaks and in dips. Those at the Fermi level are averaged over about 0.1 eV, so beside a steep edge they take in its tail."], "caution": "Some of these results are doubtful; see the notes after them.", "values": {"filled_shells": {"Zn 3d": {"electrons_per_atom": 10.0, "centre_eV": -8.12, "lower_mark_eV": -8.4, "upper_mark_eV": -7.8}, "Ge 4s": {"electrons_per_atom": 1.7, "centre_eV": -9.14, "lower_mark_eV": -11.0, "upper_mark_eV": -4.1}, "Ge 4p": {"electrons_per_atom": 4.3, "centre_eV": -3.27, "lower_mark_eV": -6.7, "upper_mark_eV": -1.0}}, "states_at_the_fermi_level_per_eV_per_atom": 0.19, "mean_states_per_eV_per_atom_in_ranges_from_the_fermi_level": {"−1.5 to 0 eV": 0.24, "−0.3 to 0 eV": 0.15, "0 to 0.3 eV": 0.2, "0 to 1.5 eV": 0.26}, "shares_at_the_fermi_level_percent": {"Ge 4p": 48, "Ge 4s": 3, "Zn 3d": 2, "the rest": 47}, "states_at_the_fermi_level_per_eV_per_atom_of_its_element": {"Zn 3d": 0.01, "Ge 4s": 0.018, "Ge 4p": 0.28}}, "structure": {"cell": {"a": 6.913, "b": 4.058, "c": 7.538}, "sites": [["Mg", "4c", 0.0351, 0.25, 0.1711], ["Zn", "4c", 0.1307, 0.25, 0.5548], ["Ge", "4c", 0.2536, 0.25, 0.8716]], "relaxed_in": "r²SCAN", "starting_structure": "a calculated one from the Alexandria database"}, "ground_state": {"method": "r²SCAN", "program": "our DFT code", "energy_above_hull_meV_per_atom": 35, "magnetic_order": "none"}, "notes_on_the_results": {"notes": ["Within 1.5 eV of the Fermi level the density of states, per eV and atom and averaged over about 0.1 eV, is highest (0.41) at the lower end of that range. Within 1.5 eV of the Fermi level it is lowest (0.14) at −0.20 eV.", "The rest of the states lies in shells that aren't named, such as most elements' outer s, or in no orbital, as between the atoms. At the Fermi level it is so large that the named shells are a poor description. Most metals' empty p shells aren't projected on, so their neighbours' counts and shares take in part of that weight."]}, "run_times": {"this_property": ["Our DFT code, r²SCAN single point with density of states (12 atoms, 225 k-points, 1,440-point k-mesh for the density of states): 28 s on 16 vCPUs (AMD EPYC)."]}}